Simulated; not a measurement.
{"formula": "Zn(H2PO4)2·2H2O", "space_group": "P2_1/c", "property": "Bader charges", "method": {"name": "r²SCAN+rVV10, with Bader's analysis of the density", "program": "our DFT code", "known_error": "In our tests on over 100 crystals, our DFT code's and VASP's mean charges of an element differed by 0.01 e in the median, and by about 0.3 e at most, in perchlorates, where our DFT code's match a calculation with all the electrons."}, "notes": ["Sites are numbered by element in the order of the structure's list, and are given only where an element's atoms differ by 0.05 e or more.", "A Bader charge is not an oxidation state: in a salt it's usually smaller, and in an alloy it also counts how the atoms share the space.", "Our own script averages the atoms' charges, and gives any maximum of the density on a bond between two like atoms of a non-metal or metalloid to those atoms.", "The remaining notes are on the crystal's structure and ground state.", "The gap in r²SCAN+rVV10 is typically 20 to 30% too narrow, by our tests."], "caution": "The crystal's structure or ground state is in some doubt; see the notes after the results.", "values": {"mean_charges_e": {"Zn": 1.47, "H": 0.66, "P": 3.88, "O": -1.45}, "charges_of_unlike_sites_e": {"O1": -1.53, "O2": -1.53, "O3": -1.47, "O4": -1.47, "O5": -1.26}, "mean_basin_volumes_Å3": {"Zn": 8.8, "H": 1.4, "P": 2.8, "O": 15.7}}, "structure": {"cell": {"a": 5.217, "b": 9.894, "c": 8.601, "beta": 124.42}, "sites": [["Zn", "2a", 0, 0, 0], ["H", "4e", 0.1207, 0.222, 0.5105], ["H", "4e", 0.4063, 0.576, 0.3351], ["H", "4e", 0.4186, 0.0481, 0.7295], ["H", "4e", 0.4605, 0.6103, 0.0996], ["P", "4e", 0.0978, 0.7157, 0.838], ["O", "4e", 0.0159, 0.1678, 0.8581], ["O", "4e", 0.1348, 0.6323, 0.3631], ["O", "4e", 0.1405, 0.1668, 0.6161], ["O", "4e", 0.4145, 0.6426, 0.9764], ["O", "4e", 0.4685, 0.0363, 0.2083]], "relaxed_in": "r²SCAN+rVV10", "starting_structure": "a calculated one from the Materials Project"}, "ground_state": {"method": "r²SCAN+rVV10", "program": "our DFT code", "energy_above_hull_meV_per_atom": 0, "magnetic_order": "none"}, "notes_on_the_results": {"notes": ["The remaining notes are on the crystal's structure and ground state.", "Learned potentials relaxed some other structures of this formula and put them higher, and DFT didn't calculate them, so one may still be lower."]}, "run_times": {"this_property": ["Our DFT code, r²SCAN+rVV10 single point with Bader charges (42 atoms, 108 k-points): 23 s on 16 vCPUs (AMD EPYC)."]}}